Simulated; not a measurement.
{"formula": "Ag6SbO6", "space_group": "P-31c", "property": "Mössbauer parameters", "of": {"nucleus": "121Sb"}, "method": {"name": "r²SCAN", "program": "dft", "known_error": "In our tests its isomer shifts missed 16 measured ones by 0.5 mm/s on average, and its quadrupole couplings missed 83 measured ones of various elements, three of them Sb's, by 10% in the median."}, "notes": ["The parameters are for atoms at rest. Velocities are for the γ ray of 37.13 keV. The coupling is eQVzz, for the ground level's tabulated quadrupole moment Q of −543 mb (Stone, IAEA, INDC(NDS)-0833, 2021).", "The hyperfine field rests on the calculated magnetic order, leaves out its orbital and dipolar parts, and isn't given as a value. At Sb in Pd₂MnSb it was 15% too large (Phys. Rev. C 13, OSTI 7362589).", "The isomer shift is against InSb, from the density at the nucleus by a straight line that is fitted to the measured shifts of 16 sites. In our tests that line put InSb itself at +0.47 mm/s, and not at zero. How well it ranks similar crystals hasn't been tested.", "Spin–orbit coupling is left out, which can move the gradients at and beside Sb. In our tests it moved some heavy elements' by next to nothing, and Bi's in Bi₂Se₃ by over half.", "The gradients are those of the magnetic state, whose order, uneven filling of the orbitals or slight distortion can give a site a gradient or an asymmetry that the structure's symmetry forbids.", "The remaining notes are on the crystal's structure and ground state.", "Without a U, r²SCAN can turn an insulating oxide or halide with moments into a metal.", "r²SCAN can give a metal moments that are too large, or that the real one lacks, and can choose the wrong order."], "caution": "The crystal's structure or ground state is in some doubt; see the notes after the results.", "structure": {"cell": {"a": 5.872, "c": 12.334}, "sites": [["Ag", "2c", "1/3", "2/3", 0.25], ["Ag", "4e", 0, 0, 0.1188], ["Ag", "6g", 0.5, 0, 0], ["Sb", "2d", "2/3", "1/3", 0.25], ["O", "12i", 0.0412, 0.3958, 0.6583]], "relaxed_in": "r²SCAN", "starting_structure": "a guess, made by putting other elements into another crystal's structure, and relaxing or resizing it with learned potentials"}, "values": {"sites": {"Sb": {"isomer_shift_mm_per_s": 7.19, "quadrupole_coupling_mm_per_s": 0.41, "Vzz_1e21_V_per_m2": -0.93, "asymmetry": 0, "Vzz_axis": "along c", "contact_hyperfine_field_T": null}}}, "ground_state": {"method": "r²SCAN", "program": "dft", "energy_above_hull_meV_per_atom": 0, "magnetic_order": "ferromagnetic", "kind_of_order_is_decided_in_this_method": false}, "notes_on_the_results": {"notes": ["At Sb the calculation gives a contact hyperfine field of −7.0 T, counted as positive along the crystal's net spin moment.", "By Löwdin's projections, Sb's valence shell holds 1.03 s and 1.81 p electrons, of which the p orbital along the axis of Vzz holds 0.61 electrons, and the two across it 0.60 each on average. These counts move charge from anions to cations, so they compare only between sites with like neighbours, and to about 0.03 electron. In our tests an imbalance of under 0.2 electron followed the gradient poorly. In a few test crystals an s electron was worth about −19 mm/s of shift, and a p electron +1.", "The remaining notes are on the crystal's structure and ground state.", "The magnetic order is undecided, since the lowest states are too close to rank with confidence.", "The Ag ions lie on a symmetry axis and, by a rough count from the net moment, may have their d level partly filled. Uniform strains that split it led to no clearly lower state, but no run started from a Jahn–Teller distortion that alternates from ion to ion. So r²SCAN could have missed a gap that needs such a distortion, or an order of the orbitals or charges."]}, "run_times": {"this_property": ["r²SCAN single point with electric field gradients, 2 runs (26 atoms, spin-polarised): 47 s (324 k-points) and 64 s (196 k-points) on 16 vCPUs.", "r²SCAN single point (26 atoms, 324 k-points, spin-polarised): 38 s on 16 vCPUs (AMD EPYC).", "Together these used 40 vCPU-minutes."]}}